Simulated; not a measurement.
{"formula": "Li2TlPuO6", "space_group": "R3", "property": "Bader charges", "method": {"name": "r²SCAN, with Bader's analysis of the density", "program": "our DFT code", "known_error": "In our tests on over 100 crystals, our DFT code's and VASP's mean charges of an element differed by 0.01 e in the median, and by about 0.3 e at most, in perchlorates, where our DFT code's match a calculation with all the electrons."}, "notes": ["A Bader charge is not an oxidation state: in a salt it's usually smaller, and in an alloy it also counts how the atoms share the space.", "Our own script averages the atoms' charges, and gives any maximum of the density on a bond between two like atoms of a non-metal or metalloid to those atoms.", "The values leave out spin–orbit coupling.", "The remaining notes are on the crystal's structure and ground state.", "A partly filled 5f shell has several states in r²SCAN, and a calculation can end in one that is up to 0.1 eV per atom above the lowest, with another gap and another ranking of the magnetic orders.", "r²SCAN puts the filled 5f levels of plutonium too high and the empty ones too low, so the real gap may be much wider than r²SCAN's, as it was by 1.5 to 2 eV in our tests of three dioxides.", "r²SCAN can choose the wrong magnetic order, or give one to a crystal that really has none."], "caution": "The crystal's structure or ground state is in some doubt; see the notes after the results.", "values": {"mean_charges_e": {"Li": 0.91, "Tl": 1.71, "Pu": 2.76, "O": -1.05}, "mean_basin_volumes_Å3": {"Li": 3.2, "Tl": 15.4, "Pu": 13.0, "O": 14.2}}, "structure": {"cell": {"a": 5.333, "c": 14.588}, "sites": [["Li", "3a", 0, 0, 0], ["Li", "3a", 0, 0, 0.4811], ["Tl", "3a", 0, 0, 0.2088], ["Pu", "3a", 0, 0, 0.702], ["O", "9b", 0.0072, 0.7052, 0.6191], ["O", "9b", 0.0073, 0.3577, 0.4418]], "relaxed_in": "r²SCAN", "starting_structure": "a calculated one from the Alexandria database"}, "ground_state": {"method": "r²SCAN", "program": "our DFT code", "energy_above_hull_meV_per_atom": 65, "magnetic_order": "antiferromagnetic"}, "notes_on_the_results": {"notes": ["The remaining notes are on the crystal's structure and ground state.", "The ground state's moments on plutonium are the spins alone, without the orbital moments that spin–orbit coupling brings. The real moments on plutonium, and their order, may be quite different, or they may vanish."]}, "run_times": {"this_property": ["Our DFT code, r²SCAN single point with Bader charges (20 atoms, 196 k-points, spin-polarised): 45 s on 16 vCPUs (Intel Xeon)."]}}